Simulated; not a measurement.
{"formula": "AgAlGe2O6", "space_group": "C2/c", "property": "point defect", "of": {"defect": "Mg on Al's site"}, "method": {"name": "HSE06 supercell at one k-point, with the atoms held where r²SCAN left them after a search in PBEsol, and corrected for its size", "program": "VASP 6.6.1, with our DFT code for the band gap and the permittivities, and pydefect 0.10.1 for the correction", "known_error": "Only two deep acceptors' levels were checked, which were 0.06 and 0.13 eV deeper than measured; it binds localised holes less deeply than our study in r²SCAN, by up to 2 eV in the widest gaps."}, "notes": ["Charges from +1 to −1 were calculated, in a supercell of 80 atoms whose images lie 10.2 Å apart. There, at one mean-value k-point, away from Γ, VASP relaxed eight defect structures with PBEsol, and then, with r²SCAN, the best at each charge that the defect held. A relaxation stops, often at its first step in the second functional, once it is predicted to gain under 4 meV more in the first or 8 meV in the second, and that gain is counted. One that runs out of steps may have up to 50 meV left. The size correction (after Kumagai and Oba) uses a static permittivity of 6.1 to 8.9 by axis.", "Only the nearest neighbours are listed, so longer bonds may be left out.", "The remaining notes are on the crystal's structure and ground state.", "r²SCAN puts Cu's and Ag's filled d levels too high, so such a compound's gap is typically 0.8 to 1.5 eV too narrow, and can close."], "caution": "Some of these results are doubtful; see the notes after them.", "values": {"host_band_gap_eV": 3.24, "stable_charges": [0, -1], "further_charges_may_be_stable": true, "transition_levels": [{"charges": "0/-1", "above_valence_band_eV": 0.77, "below_conduction_band_eV": 2.47}]}, "structure": {"cell": {"a": 9.997, "b": 10.932, "c": 5.432, "beta": 112.04}, "sites": [["Ag", "4e", 0, 0.0978, 0.25], ["Al", "4e", 0, 0.7855, 0.25], ["Ge", "8f", 0.1907, 0.417, 0.1875], ["O", "8f", 0.0928, 0.2894, 0.045], ["O", "8f", 0.1233, 0.1125, 0.6932], ["O", "8f", 0.1537, 0.4577, 0.4688]], "relaxed_in": "r²SCAN", "starting_structure": "a calculated one from the Alexandria database"}, "ground_state": {"method": "r²SCAN", "program": "our DFT code", "energy_above_hull_meV_per_atom": 75, "magnetic_order": "none"}, "notes_on_the_results": {"notes": ["VASP then ran HSE06 on two of the defect's structures and on the perfect cell, with the atoms held. Those are the states that were stable in r²SCAN or might become so, and the hybrid hasn't tested any other charge. The valence-band top is the perfect cell's highest level, moved by r²SCAN's step from its k-point to the true top, and the gap of 3.2 eV is HSE06's by our DFT code.", "As the Fermi level rises through the gap, the defect's charge goes from 0 to −1. (0/−1) lies 0.77 eV above the valence-band top and 2.47 eV below the conduction-band bottom. No positive state was found to be stable in the gap (but no starting structure put a second hole into the first one's distortion).", "Counting from the valence-band top, the study from r²SCAN's energies, in the same gap, has (0/−1) at 1.51 eV. That study's energy at a charge of 0 isn't plain r²SCAN's, whose self-interaction tends to spread a carrier. The trapped hole's energy is taken from its orbital, as calculated in the same structure without that carrier.", "At a charge of −1, it has 4 O at 1.88 to 1.94 Å, where Al had 4 O at 1.73 to 1.77 Å. At a charge of 0, with one unpaired electron and 54% of the atoms' spin on one Ag, it has 4 O at 1.87 to 1.97 Å, where Al had 4 O at 1.73 to 1.77 Å.", "With self-interaction taken out, the study in r²SCAN traps a hole 1.51 eV from the valence-band top, at a charge of 0. Methods can differ by half an eV or more on such a carrier, even on one structure.", "HSE06 often makes so wide a gap too narrow, by a few tenths of an eV or, in the widest, by over 2 eV, so levels may lie further from one edge or both than is given, and one just inside the true gap may be missed."]}, "run_times": {"this_property": ["Our DFT code, r²SCAN single point (20 atoms, 36 k-points): 11 s on 4 vCPUs (AMD EPYC).", "Our DFT code, HSE06 single point with band energies (20 atoms, 36 k-points, bands at 1 k-point): 84 s on 16 vCPUs (AMD EPYC).", "Our DFT code, r²SCAN single point with band energies (20 atoms, 75 k-points, bands at 4 k-points): 15 s on 4 vCPUs (AMD EPYC).", "Our DFT code, r²SCAN DFPT Γ-point phonons, permittivity and Born charges with their ground state (20 atoms, 60 k-points, further k-points of its own for the field's response): 91 s on 16 vCPUs (AMD EPYC).", "pydefect, finite-size charge corrections, 14 runs: 2 to 3 s each on 4 vCPUs (AMD EPYC), summing to 33 s.", "Its runs, timed or not, include those on the perfect crystal, and the semilocal search for the defect's structures."]}}